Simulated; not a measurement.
{"formula": "Cu2ZnSiSe2S2", "space_group": "C2", "property": "point defect", "of": {"defect": "N on Se's site"}, "method": {"name": "r²SCAN supercell at one k-point, searched from several starting structures in PBEsol, corrected for its size, and set against HSE06's band edges", "program": "VASP 6.6.1, with our DFT code for the band edges and the permittivity, and pydefect 0.10.1 for the correction", "known_error": "Twenty-four acceptors' levels were 0.26 eV from measured ones on average, and mostly too deep, and localised holes were up to 0.8 eV too deep; formation energies were 0.5 eV off for Schottky and Frenkel pairs, nearly all in halides, and a like calculation of neutral oxygen vacancies was 0.8 eV off."}, "notes": ["Charges from +1 to −1 were calculated, in a supercell of 48 atoms whose images lie 10.1 Å apart. There, at one mean-value k-point, away from Γ, VASP relaxed eight defect structures with PBEsol, and then, with r²SCAN, the best at each charge that the defect held. A relaxation stops, often at its first step in the second functional, once it is predicted to gain under 4 meV more in the first or 8 meV in the second, and that gain is counted. One that runs out of steps may have up to 50 meV left. The size correction (after Kumagai and Oba) uses a static permittivity of 9.2 to 10.2 by axis.", "N₂ is taken as no richer than at 1000 K and 1 bar, and all else is at 0 K.", "Only the nearest neighbours are listed, so longer bonds may be left out.", "The remaining notes are on the crystal's structure and ground state.", "r²SCAN puts Cu's and Ag's filled d levels too high, so such a compound's gap is typically 0.6 to 1.1 eV too narrow, and can close."], "caution": "Some of these results are doubtful; see the notes after them.", "structure": {"cell": {"a": 12.006, "b": 5.363, "c": 5.373, "beta": 116.04}, "sites": [["Cu", "4c", 0.2502, 0, 0.2811], ["Zn", "2a", 0, 0.4911, 0], ["Si", "2b", 0, 0.0148, 0.5], ["Se", "4c", 0.1277, 0.7682, 0.8631], ["S", "4c", 0.1204, 0.2381, 0.3859]], "relaxed_in": "r²SCAN", "starting_structure": "a calculated one from the Open Quantum Materials Database"}, "values": {"host_band_gap_eV": 2.06, "stable_charges": [0, -1], "further_charges_may_be_stable": true, "transition_levels": [{"charges": "0/-1", "above_valence_band_eV": 0.46, "below_conduction_band_eV": 1.59, "kind": "hole localised at the defect"}], "formation_energy_with_fermi_level_at_valence_band_top_eV": {"0": 2.99, "-1": 3.45}, "formation_energy_with_fermi_level_in_mid_gap_eV": 2.42, "growth_for_these_energies": {"favours_the_defect": "most", "chemical_potentials_from_elements_at_0_K_eV": {"N": -2.0, "Se": -0.62}, "in_equilibrium_with": ["the phases into which the crystal would decompose, in its place", "solid Cu₄Si from our own calculations", "solid Cu₃SiSe₄ from OQMD", "solid SiSe₂ (structure by analogy)", "solid Si₃N₄ from the Materials Project"]}, "unpaired_electrons": {"0": 1, "-1": 0}, "capture_of_a_carrier": {"charge_before": 0, "captures": "electron", "zero_phonon_line_eV": 1.59, "relaxation_energy_eV": 0.15, "mean_phonon_energy_meV": 51, "huang_rhys_factor": null, "classical_barrier_to_nonradiative_capture_eV": 3.53, "emission_peak_if_radiative_eV": 1.44, "emission_width_at_300_K_eV": 0.24}}, "ground_state": {"method": "r²SCAN", "program": "our DFT code", "energy_above_hull_meV_per_atom": 10, "magnetic_order": "none"}, "notes_on_the_results": {"notes": ["Aligned by the mean electrostatic potential, HSE06's valence-band top lies 0.66 eV below r²SCAN's, and its conduction-band bottom 0.14 eV above r²SCAN's, whose gap is 1.25 eV with the supercell's settings. Unless it is said below, a deep level stays put while those edges move, so its depth changes by that edge's shift.", "At the level (0/−1) the hole is localised on a pair of Cu that were 3.11 Å apart. Its energy is taken from the orbital that it empties, in the distorted cell with that orbital filled, since r²SCAN would spread it out, and moves with the valence-band top from r²SCAN to HSE06. It isn't known whether the defect can turn positive, since no starting structure put a second hole into the first one's distortion.", "At a charge of −1, it has 1 Si at 1.69 Å, 2 Cu at 1.99 Å and 1 Zn at 1.99 Å, where Se had 1 Si at 2.30 Å, 2 Cu at 2.42 Å and 1 Zn at 2.47 Å, and lies 0.3 Å off the site. At a charge of 0 the defect has the localised hole. It is shared by two Cu, which close from 3.11 to 2.87 Å and hold 32% of its orbital each.", "These energies put the crystal 10 meV per atom above its competing phases of other formulas, which is within the functional's error, so it is taken as level with them, which narrows the chemical potentials' range or fixes them.", "At a charge of 0 the defect can capture an electron from the conduction-band bottom, which frees 1.59 eV. The atoms then move, by 2.6 amu^½ Å in mass-weighted distance, and give 0.15 eV to phonons, so the emission peaks at 1.44 eV. Of that relaxation, 0.06 eV is the correction for the cell's size, mostly for the ions' polarisation beyond it. The motion and its forces are only those within the cell. By the forces that set off that motion, the phonons' mean energy is 51 meV, and so the Huang–Rhys factor is 2.9. That makes the band 0.21 eV wide at half its height in the cold, and 0.24 eV at 300 K. The two states' parabolas cross 3.5 eV up, which is the classical barrier to capture without light. Any error in HSE06's gap passes into these energies. Stiff modes rule the phonons' mean energy, and far softer ones the atoms' motion, so that Huang–Rhys factor can't be trusted. In our tests in GaN, this method's emission peaks were 0.15 to 0.9 eV too low."]}, "run_times": {"this_property": ["Our DFT code, r²SCAN single point (8 atoms, 60 k-points): 18 s on 4 vCPUs (AMD EPYC 7R13).", "Our DFT code, HSE06 single point with band energies (8 atoms, 5×5×5 k-mesh, bands at 2 k-points): 68 s on 16 vCPUs (AMD EPYC).", "Our DFT code, r²SCAN single point with band energies (8 atoms, 128 k-points, bands at 4 k-points): 18 s on 4 vCPUs (Intel Xeon 6975P-C).", "Our DFT code, r²SCAN DFPT Γ-point phonons, permittivity and Born charges with their ground state (8 atoms, 128 k-points, further k-points of its own for the field's response): 6 s on one H100 GPU.", "pydefect, finite-size charge corrections, 12 runs: 2 to 3 s each on 4 vCPUs, summing to 25 s.", "Its runs, timed or not, include those on the perfect crystal, and any on an element, but not those behind its hull of competing phases."]}}